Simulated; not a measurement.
{"material": "Ti₂Pd₃ on SiGe(001)", "family": "metallic compounds on silicon and germanium", "design": {"semiconductor": "SiGe", "face": "(001)", "contact": "Ti2Pd3"}, "name": "Ti₂Pd₃ on SiGe(001)", "semiconductor": "SiGe", "semiconductor_face": "(001)", "contact": "Ti2Pd3", "contact_structure": "relaxed from COD 1522188", "contact_space_group": "Cmcm", "spin": "none, so any magnetic order is left out", "terminating_element": null, "segregated_element": null, "method": "Periodic cells of alternating semiconductor and contact, each with two interfaces and its own orientation of the contact, which takes the strain. The learned potential PET-MAD chose each cell's endings and arrangement. Our DFT code then relaxed all but the semiconductor's middle in r²SCAN (PAW, 480 eV). A barrier joins r²SCAN's Fermi level to the bulk's HSE06 band edges through the electrostatic potential in that middle, with spin–orbit coupling in the valence edge. It and the interface energy are means of the cell's two interfaces. The interface energy is against the bulk semiconductor and the strained contact, whose strain energy is the learned potential's, at the chemical potentials given, which are in the middle of any range that is left free, and against the pure element for any added atoms. That with no reservoir has each cell at the potentials that favour it least, of those that the two crystals allow. A relaxation has settled once its forces are under 0.12 eV/Å and the next step promises under 0.03 eV, or once they are under 0.35 eV/Å and two steps have gained under 0.03 eV.", "check_against_measurements": {"summary": "This method failed its comparison with measurements on such contacts. Against published barriers of 12 compound contacts on Si and Ge, half of them sputtered nitrides and most with one reading, it was 0.30 eV off (root mean square). The difference between two contacts was 0.36 eV off, which is worse than the 0.26 eV of predicting none, and had the right sign in only 7 of 18 pairs that differ by 0.2 eV or more. Three of the nitrides, including the worst miss, had an amorphous layer at the interface, which the calculation lacks, but it fails without them too. SiGe and interface energies are unchecked. So these values are this method's, and aren't known to be a real contact's.", "properties": {}}, "notes": ["every interface is clean and at 0 K; the search lets the outer 3 to 4 Å of each crystal mix, which for a reactive metal can take up most or all of the contact, as that may be only 11 Å thick", "the search is short and can miss the lowest arrangement, and the barriers have no image lowering or band bending", "the k-mesh is shifted to leave out the zone's centre, so states at a band's very edge aren't sampled; a negative barrier means that the Fermi level lies in the band, and its size is rough", "VASP supplied the band edges' small steps from the k-mesh to the true extrema, and the spin–orbit shift", "SiGe is an ordered crystal, which stands for the alloy with equal parts"], "caution": "Some of these results are doubtful; see the notes after them.", "electron_barrier_eV": 0.64, "hole_barrier_eV": 0.4, "hse06_band_gap_eV": 1.03, "interface_energy_J_per_m2": 0.28, "interface_energy_with_no_reservoir_J_per_m2": 0.68, "values_are": "means over the cells", "cells_without_a_result": 0, "barrier_standard_error_eV": 0.08, "barrier_standard_error_is": "from the 0.14 eV by which such a contact's cells usually scatter", "chemical_potentials_against_the_elements_eV": {"Si": 0.01, "Ge": 0.01, "Ti": -0.79, "Pd": -0.52}, "cells": [{"contact_face": "(110)", "contact_strains_percent": [4.4, -0.6], "area_angstrom2": 107.6, "formula": "Ge64Pd68Si70Ti40", "electron_barrier_eV": 0.63, "hole_barrier_eV": 0.4, "interface_energy_J_per_m2": 0.38, "rough_electron_barriers_at_the_semiconductors_upper_and_lower_faces_from_the_field_in_its_middle_eV": [0.7, 0.56], "k_mesh": [4, 2, 1], "largest_force_eV_per_angstrom": 0.106, "relaxation_settled": true, "thickest_mixed_layer_angstrom": 2.6, "contact_atoms": 108, "contact_atoms_over_3.6_angstrom_from_the_semiconductors": 61, "structure_from_the_learned_potential": {"lattice_angstrom": [[3.921, 7.841, 0.0], [-11.762, 3.921, 0.0], [-6.013, -0.506, 41.604]], "species": ["Pd", "Ti", "Ti", "Ti", "Pd", "Pd", "Pd", "Pd", "Pd", "Ti", "Ti", "Ti", "Pd", "Pd", "Pd", "Pd", "Pd", "Pd", "Ti", "Pd", "Ti", "Pd", "Si", "Ti", "Ge", "Si", "Si", "Si", "Si", "Pd", "Si", "Si", "Ge", "Ge", "Ge", "Ge", "Ge", "Ge", "Ge", "Si", "Si", "Si", "Si", "Si", "Si", "Si", "Ge", "Ge", "Ge", "Ge", "Ge", "Ge", "Ge", "Si", "Si", "Si", "Si", "Si", "Si", "Si", "Ge", "Ge", "Ge", "Ge", "Ge", "Ge", "Ge", "Si", "Si", "Si", "Si", "Si", "Si", "Si", "Ge", "Ge", "Ge", "Ge", "Ge", "Ge", "Ge", "Si", "Si", "Si", "Si", "Si", "Si", "Si", "Ge", "Ge", "Ge", "Ge", "Ge", "Ge", "Ge", "Si", "Si", "Si", "Si", "Si", "Si", "Si", "Ge", "Ge", "Ge", "Ge", "Ge", "Ge", "Ge", "Si", "Si", "Si", "Si", "Si", "Si", "Si", "Ge", "Ge", "Ge", "Ge", "Ge", "Ge", "Ge", "Si", "Si", "Si", "Si", "Si", "Si", "Si", "Ge", "Ge", "Ge", "Ge", "Ge", "Ge", "Ge", "Si", "Si", "Si", "Si", "Si", "Si", "Si", "Ge", "Ge", "Ge", "Ge", "Ge", "Ge", "Ge", "Pd", "Pd", "Si", "Pd", "Si", "Pd", "Pd", "Si", "Ti", "Pd", "Pd", "Si", "Si", "Pd", "Pd", "Pd", "Pd", "Si", "Si", "Ti", "Ti", "Ti", "Pd", "Pd", "Pd", "Pd", "Ti", "Ti", "Ti", "Pd", "Pd", "Pd", "Pd", "Pd", "Ti", "Ti", "Ti", "Pd", "Pd", "Pd", "Ti", "Ti", "Ti", "Pd", "Pd", "Pd", "Pd", "Pd", "Pd", "Ti", "Ti", "Ti", "Pd", "Pd", "Pd", "Ti", "Ti", "Ti", "Pd", "Pd", "Pd", "Pd", "Pd", "Pd", "Ti", "Ti", "Ti", "Pd", "Pd", "Pd", "Ti", "Ti", "Ti", "Pd", "Pd", "Pd", "Pd", "Pd", "Pd", "Ti", "Ti", "Ti", "Pd", "Pd", "Pd", "Ti", "Ti", "Ti", "Pd", "Pd", "Pd"], "cartesian_positions_angstrom": [[-0.989, 5.8, -15.526], [-7.741, 4.526, -15.418], [1.401, 4.4, -15.429], [-1.134, 8.46, -15.355], [-3.632, 9.7, -15.384], [-10.142, 5.742, -15.408], [1.59, 7.034, -15.098], [-5.318, 3.528, -14.783], [-7.843, 7.205, -14.639], [-2.619, 2.07, -14.416], [-5.054, 6.145, -14.328], [-7.694, 9.965, -14.353], [-0.363, 3.457, -13.77], [-2.871, 4.592, -13.685], [-0.289, 0.702, -13.697], [-9.381, 3.488, -13.629], [-2.717, 7.392, -13.554], [-5.552, 8.533, -13.549], [-0.474, 6.062, -13.02], [2.076, 4.859, -12.995], [-3.033, 10.058, -12.954], [-7.008, 5.014, -12.924], [-0.671, 8.668, -12.827], [-9.758, 6.104, -12.846], [1.642, 7.579, -12.576], [-4.708, 4.271, -12.199], [-7.477, 7.802, -12.194], [-4.183, 7.87, -11.739], [-10.943, 3.813, -11.665], [-1.983, 2.211, -11.694], [0.18, 3.811, -11.556], [-8.512, 3.856, -11.406], [-4.354, 2.253, -10.9], [-7.766, 9.665, -10.508], [-4.04, 5.885, -10.454], [-7.831, 5.995, -10.418], [-0.064, 5.944, -10.427], [0.24, 1.793, -10.251], [-3.949, 9.724, -10.216], [-1.98, 1.968, -9.242], [1.965, 5.897, -9.135], [-2.034, 5.852, -9.076], [-5.837, 1.973, -9.016], [-5.911, 5.892, -8.993], [-5.948, 9.75, -8.924], [-9.658, 5.948, -8.847], [1.95, 7.874, -7.754], [-1.978, 3.876, -7.715], [-1.949, 7.812, -7.666], [-5.879, 3.921, -7.62], [1.963, 4.026, -7.59], [-9.776, 3.912, -7.576], [-5.898, 7.809, -7.553], [-0.032, 0.015, -6.271], [-0.036, 3.927, -6.26], [-7.825, 3.907, -6.216], [-7.858, 7.852, -6.202], [0.021, 7.836, -6.278], [-3.902, 3.915, -6.256], [-3.899, 7.843, -6.238], [0.0, 1.96, -4.852], [0.0, 5.881, -4.852], [-7.841, 5.881, -4.852], [-7.841, 9.802, -4.852], [-3.921, 1.96, -4.852], [-3.921, 5.881, -4.852], [-3.921, 9.802, -4.852], [-5.881, 9.802, -3.465], [-9.802, 5.881, -3.465], [-5.881, 1.96, -3.465], [-5.881, 5.881, -3.465], [1.96, 5.881, -3.465], [-1.96, 1.96, -3.465], [-1.96, 5.881, -3.465], [-9.802, 3.921, -2.079], [1.96, 3.921, -2.079], [-5.881, 3.921, -2.079], [-5.881, 7.841, -2.079], [1.96, 7.841, -2.079], [-1.96, 3.921, -2.079], [-1.96, 7.841, -2.079], [-3.921, 7.841, -0.693], [-7.841, 3.921, -0.693], [0.0, 7.841, -0.693], [-3.921, 3.921, -0.693], [-7.841, 7.841, -0.693], [0.0, 0.0, -0.693], [0.0, 3.921, -0.693], [-3.921, 9.802, 0.693], [-7.841, 5.881, 0.693], [-3.921, 1.96, 0.693], [-3.921, 5.881, 0.693], [-7.841, 9.802, 0.693], [0.0, 1.96, 0.693], [0.0, 5.881, 0.693], [-1.96, 5.881, 2.079], [-5.881, 1.96, 2.079], [1.96, 5.881, 2.079], [-1.96, 1.96, 2.079], [-5.881, 5.881, 2.079], [-5.881, 9.802, 2.079], [-9.802, 5.881, 2.079], [-1.96, 7.841, 3.465], [-5.881, 3.921, 3.465], [1.96, 7.841, 3.465], [-1.96, 3.921, 3.465], [-5.881, 7.841, 3.465], [-9.802, 3.921, 3.465], [1.96, 3.921, 3.465], [0.0, 3.921, 4.852], [0.0, 7.841, 4.852], [-7.841, 7.841, 4.852], [0.0, 0.0, 4.852], [-3.921, 3.921, 4.852], [-3.921, 7.841, 4.852], [-7.841, 3.921, 4.852], [-0.003, 5.872, 6.25], [-3.907, 1.958, 6.227], [-7.862, 9.789, 6.244], [0.001, 1.965, 6.246], [-3.903, 5.886, 6.241], [-3.93, 9.805, 6.242], [-7.848, 5.879, 6.255], [-1.963, 1.939, 7.636], [-5.902, 9.794, 7.626], [1.946, 5.84, 7.66], [-1.955, 5.871, 7.659], [-9.813, 5.899, 7.659], [-1.943, 9.803, 7.601], [-5.862, 5.89, 7.623], [1.926, 7.809, 9.012], [-9.862, 3.913, 8.996], [-1.91, 3.886, 9.047], [-5.777, 3.922, 8.984], [-1.965, 7.867, 9.005], [-5.914, 7.831, 9.035], [-9.799, 7.825, 9.123], [-7.802, 3.965, 10.213], [-0.026, 7.787, 10.425], [-0.067, 0.029, 10.441], [-3.844, 3.854, 10.488], [-0.022, 3.838, 10.534], [-3.928, 7.812, 10.434], [-7.8, 7.91, 10.547], [-4.057, 9.911, 11.599], [-0.06, 5.84, 11.867], [-8.041, 5.818, 11.673], [-3.514, 1.82, 11.874], [-0.156, 1.88, 11.968], [-8.087, 9.898, 11.918], [-3.38, 5.874, 11.817], [-5.723, 6.862, 12.191], [-2.638, 8.105, 12.847], [-5.901, 10.715, 12.955], [-9.85, 5.407, 13.349], [-6.94, 2.52, 13.842], [-1.858, 1.208, 13.742], [1.746, 5.972, 13.548], [-0.11, 7.311, 14.204], [-4.699, 4.109, 13.1], [-0.688, 9.646, 14.129], [-7.115, 4.952, 13.868], [-9.241, 7.658, 14.106], [-6.697, 7.302, 14.379], [-1.833, 5.48, 13.752], [-7.458, 9.643, 14.519], [-4.548, 6.068, 14.658], [-4.762, 8.835, 14.782], [-2.483, 3.36, 14.749], [0.235, 0.485, 14.901], [0.149, 3.203, 15.091], [-9.064, 3.509, 15.403], [-2.471, 7.538, 15.505], [-6.601, 2.221, 16.265], [-8.833, 6.074, 15.974], [0.078, 5.795, 16.0], [2.314, 7.497, 16.202], [2.563, 4.904, 16.47], [-6.385, 5.035, 16.395], [0.084, 8.866, 16.489], [-4.156, 3.708, 16.402], [-6.668, 7.708, 16.708], [-6.91, 10.44, 17.206], [-1.604, 2.407, 17.014], [-4.162, 6.412, 17.298], [0.816, 1.278, 17.376], [-1.903, 5.011, 17.356], [-4.566, 9.019, 17.612], [-8.438, 3.931, 18.029], [0.574, 3.92, 18.142], [-1.967, 7.912, 18.179], [-8.38, 6.656, 18.514], [0.724, 6.637, 18.416], [-5.754, 2.75, 18.567], [-6.138, 5.29, 18.957], [-8.767, 9.195, 19.016], [-3.491, 1.368, 19.004], [-0.909, 0.247, 19.03], [-3.522, 4.157, 19.189], [-6.136, 8.054, 19.42], [-6.509, 10.671, 19.784], [-1.274, 2.797, 19.74], [-3.814, 6.712, 19.844], [-10.348, 5.555, 19.975], [-1.166, 5.551, 19.929], [-3.724, 9.405, 20.112], [-7.871, 4.374, 20.744], [1.255, 4.367, 20.764], [-1.263, 8.278, 20.793], [-8.165, 7.003, 21.064], [1.09, 7.011, 20.932], [-5.455, 3.102, 21.024], [-8.214, 9.774, 21.688], [-2.935, 1.928, 21.658], [-5.604, 5.87, 21.599], [-0.592, 0.643, 21.8], [-3.185, 4.554, 21.844], [-5.873, 8.523, 21.924], [-9.946, 3.388, 22.672], [-0.763, 3.375, 22.686], [-3.398, 7.37, 22.587], [-9.864, 6.121, 22.839], [-0.674, 6.115, 22.784], [-3.306, 10.068, 22.779], [-7.587, 4.787, 23.346], [1.572, 4.787, 23.429], [-0.992, 8.727, 23.39], [1.633, 7.599, 23.605], [-4.901, 3.676, 23.624], [-7.545, 7.585, 23.693], [-7.908, 10.122, 24.26], [-2.659, 2.306, 24.232], [-5.314, 6.184, 24.112], [0.076, 1.07, 24.502], [-2.65, 5.126, 24.51], [-5.14, 8.846, 24.519], [-9.214, 3.862, 25.218], [-0.097, 3.86, 25.212], [-2.626, 7.822, 25.131], [-9.488, 6.515, 25.386], [-0.312, 6.47, 25.316], [-6.889, 2.569, 25.259]]}, "structure_relaxed_in_r2scan": {"lattice_angstrom": [[3.921, 7.841, 0.0], [-11.762, 3.921, 0.0], [-5.956, -0.563, 41.533]], "species": ["Pd", "Ti", "Ti", "Ti", "Pd", "Pd", "Pd", "Pd", "Pd", "Ti", "Ti", "Ti", "Pd", "Pd", "Pd", "Pd", "Pd", "Pd", "Ti", "Pd", "Ti", "Pd", "Si", "Ti", "Ge", "Si", "Si", "Si", "Si", "Pd", "Si", "Si", "Ge", "Ge", "Ge", "Ge", "Ge", "Ge", "Ge", "Si", "Si", "Si", "Si", "Si", "Si", "Si", "Ge", "Ge", "Ge", "Ge", "Ge", "Ge", "Ge", "Si", "Si", "Si", "Si", "Si", "Si", "Si", "Ge", "Ge", "Ge", "Ge", "Ge", "Ge", "Ge", "Si", "Si", "Si", "Si", "Si", "Si", "Si", "Ge", "Ge", "Ge", "Ge", "Ge", "Ge", "Ge", "Si", "Si", "Si", "Si", "Si", "Si", "Si", "Ge", "Ge", "Ge", "Ge", "Ge", "Ge", "Ge", "Si", "Si", "Si", "Si", "Si", "Si", "Si", "Ge", "Ge", "Ge", "Ge", "Ge", "Ge", "Ge", "Si", "Si", "Si", "Si", "Si", "Si", "Si", "Ge", "Ge", "Ge", "Ge", "Ge", "Ge", "Ge", "Si", "Si", "Si", "Si", "Si", "Si", "Si", "Ge", "Ge", "Ge", "Ge", "Ge", "Ge", "Ge", "Si", "Si", "Si", "Si", "Si", "Si", "Si", "Ge", "Ge", "Ge", "Ge", "Ge", "Ge", "Ge", "Pd", "Pd", "Si", "Pd", "Si", "Pd", "Pd", "Si", "Ti", "Pd", "Pd", "Si", "Si", "Pd", "Pd", "Pd", "Pd", "Si", "Si", "Ti", "Ti", "Ti", "Pd", "Pd", "Pd", "Pd", "Ti", "Ti", "Ti", "Pd", "Pd", "Pd", "Pd", "Pd", "Ti", "Ti", "Ti", "Pd", "Pd", "Pd", "Ti", "Ti", "Ti", "Pd", "Pd", "Pd", "Pd", "Pd", "Pd", "Ti", "Ti", "Ti", "Pd", "Pd", "Pd", "Ti", "Ti", "Ti", "Pd", "Pd", "Pd", "Pd", "Pd", "Pd", "Ti", "Ti", "Ti", "Pd", "Pd", "Pd", "Ti", "Ti", "Ti", "Pd", "Pd", "Pd", "Pd", "Pd", "Pd", "Ti", "Ti", "Ti", "Pd", "Pd", "Pd", "Ti", "Ti", "Ti", "Pd", "Pd", "Pd"], "cartesian_positions_angstrom": [[-1.008, 5.813, -15.529], [-7.717, 4.552, -15.386], [1.372, 4.414, -15.395], [-1.088, 8.505, -15.357], [-3.659, 9.723, -15.333], [-10.112, 5.772, -15.385], [1.617, 7.015, -15.091], [-5.343, 3.543, -14.76], [-7.878, 7.259, -14.587], [-2.601, 2.095, -14.359], [-5.017, 6.163, -14.287], [-7.693, 9.988, -14.322], [-0.371, 3.491, -13.708], [-2.886, 4.654, -13.741], [-0.26, 0.727, -13.667], [-9.355, 3.482, -13.601], [-2.644, 7.42, -13.544], [-5.58, 8.527, -13.473], [-0.517, 6.048, -12.957], [2.037, 4.874, -12.953], [-2.992, 10.031, -12.893], [-6.977, 5.014, -12.901], [-0.563, 8.67, -12.822], [-9.751, 6.088, -12.782], [1.646, 7.523, -12.589], [-4.676, 4.294, -12.198], [-7.553, 7.819, -12.158], [-4.12, 7.858, -11.743], [-10.912, 3.791, -11.67], [-1.904, 2.164, -11.658], [0.209, 3.828, -11.503], [-8.471, 3.858, -11.391], [-4.322, 2.273, -10.891], [-7.776, 9.667, -10.489], [-4.039, 5.888, -10.428], [-7.816, 6.007, -10.398], [-0.068, 5.938, -10.38], [0.256, 1.747, -10.265], [-3.931, 9.717, -10.216], [-1.994, 1.967, -9.216], [1.962, 5.902, -9.102], [-2.034, 5.843, -9.044], [-5.824, 1.972, -9.002], [-5.895, 5.884, -8.953], [-5.937, 9.736, -8.927], [-9.663, 5.955, -8.843], [1.951, 7.873, -7.732], [-1.979, 3.873, -7.698], [-1.948, 7.81, -7.652], [-5.876, 3.912, -7.598], [1.958, 4.025, -7.578], [-9.77, 3.905, -7.587], [-5.895, 7.81, -7.541], [-0.02, 0.019, -6.268], [-0.032, 3.925, -6.25], [-7.825, 3.903, -6.21], [-7.856, 7.85, -6.198], [0.02, 7.835, -6.266], [-3.9, 3.91, -6.243], [-3.896, 7.844, -6.23], [0.0, 1.96, -4.852], [0.0, 5.881, -4.852], [-7.841, 5.881, -4.852], [-7.841, 9.802, -4.852], [-3.921, 1.96, -4.852], [-3.921, 5.881, -4.852], [-3.921, 9.802, -4.852], [-5.881, 9.802, -3.465], [-9.802, 5.881, -3.465], [-5.881, 1.96, -3.465], [-5.881, 5.881, -3.465], [1.96, 5.881, -3.465], [-1.96, 1.96, -3.465], [-1.96, 5.881, -3.465], [-9.802, 3.921, -2.079], [1.96, 3.921, -2.079], [-5.881, 3.921, -2.079], [-5.881, 7.841, -2.079], [1.96, 7.841, -2.079], [-1.96, 3.921, -2.079], [-1.96, 7.841, -2.079], [-3.921, 7.841, -0.693], [-7.841, 3.921, -0.693], [0.0, 7.841, -0.693], [-3.921, 3.921, -0.693], [-7.841, 7.841, -0.693], [0.0, 0.0, -0.693], [0.0, 3.921, -0.693], [-3.921, 9.802, 0.693], [-7.841, 5.881, 0.693], [-3.921, 1.96, 0.693], [-3.921, 5.881, 0.693], [-7.841, 9.802, 0.693], [0.0, 1.96, 0.693], [0.0, 5.881, 0.693], [-1.96, 5.881, 2.079], [-5.881, 1.96, 2.079], [1.96, 5.881, 2.079], [-1.96, 1.96, 2.079], [-5.881, 5.881, 2.079], [-5.881, 9.802, 2.079], [-9.802, 5.881, 2.079], [-1.96, 7.841, 3.465], [-5.881, 3.921, 3.465], [1.96, 7.841, 3.465], [-1.96, 3.921, 3.465], [-5.881, 7.841, 3.465], [-9.802, 3.921, 3.465], [1.96, 3.921, 3.465], [0.0, 3.921, 4.852], [0.0, 7.841, 4.852], [-7.841, 7.841, 4.852], [0.0, 0.0, 4.852], [-3.921, 3.921, 4.852], [-3.921, 7.841, 4.852], [-7.841, 3.921, 4.852], [-0.013, 5.877, 6.241], [-3.916, 1.959, 6.22], [-7.856, 9.789, 6.243], [-0.003, 1.963, 6.234], [-3.903, 5.889, 6.232], [-3.926, 9.812, 6.24], [-7.847, 5.877, 6.25], [-1.971, 1.931, 7.611], [-5.89, 9.8, 7.627], [1.936, 5.845, 7.631], [-1.963, 5.881, 7.653], [-9.82, 5.889, 7.636], [-1.944, 9.81, 7.602], [-5.856, 5.902, 7.61], [1.932, 7.806, 8.992], [-9.862, 3.923, 9.0], [-1.916, 3.88, 9.018], [-5.78, 3.942, 8.975], [-2.0, 7.88, 9.011], [-5.901, 7.838, 9.034], [-9.828, 7.827, 9.067], [-7.79, 4.02, 10.207], [-0.033, 7.8, 10.379], [-0.071, 0.041, 10.438], [-3.849, 3.83, 10.475], [-0.029, 3.828, 10.495], [-3.937, 7.798, 10.455], [-7.848, 7.921, 10.453], [-4.148, 9.957, 11.556], [-0.105, 5.846, 11.777], [-7.935, 5.889, 11.673], [-3.562, 1.807, 11.85], [-0.187, 1.896, 11.947], [-8.107, 9.866, 11.855], [-3.144, 5.77, 11.765], [-5.546, 6.676, 12.252], [-3.044, 8.056, 12.844], [-5.94, 10.76, 12.906], [-9.832, 5.384, 13.324], [-6.992, 2.518, 13.837], [-1.924, 1.391, 13.738], [1.712, 5.838, 13.461], [0.11, 7.308, 14.343], [-4.552, 4.032, 13.249], [-0.868, 9.441, 14.034], [-7.054, 4.914, 13.845], [-9.166, 7.615, 14.006], [-6.66, 7.284, 14.432], [-1.756, 5.587, 13.817], [-7.472, 9.676, 14.425], [-4.48, 6.072, 14.705], [-4.789, 8.849, 14.935], [-2.372, 3.512, 14.863], [0.195, 0.532, 14.872], [0.242, 3.162, 15.118], [-9.035, 3.543, 15.358], [-2.425, 7.563, 15.496], [-6.569, 2.242, 16.267], [-8.786, 6.113, 15.893], [0.068, 5.704, 16.029], [2.239, 7.497, 16.02], [2.582, 4.916, 16.406], [-6.39, 5.053, 16.381], [0.047, 8.948, 16.457], [-4.141, 3.766, 16.428], [-6.698, 7.756, 16.766], [-6.959, 10.522, 17.082], [-1.647, 2.419, 17.058], [-4.158, 6.493, 17.316], [0.797, 1.306, 17.384], [-1.916, 5.052, 17.406], [-4.554, 9.099, 17.645], [-8.516, 4.036, 17.956], [0.596, 3.89, 18.118], [-1.962, 7.942, 18.156], [-8.402, 6.664, 18.499], [0.761, 6.64, 18.394], [-5.758, 2.771, 18.582], [-6.148, 5.294, 18.92], [-8.737, 9.198, 18.937], [-3.512, 1.355, 18.974], [-0.913, 0.258, 19.012], [-3.502, 4.14, 19.226], [-6.093, 8.056, 19.43], [-6.53, 10.664, 19.706], [-1.248, 2.802, 19.722], [-3.792, 6.713, 19.826], [-10.318, 5.49, 19.988], [-1.095, 5.491, 19.926], [-3.689, 9.35, 20.16], [-7.86, 4.33, 20.684], [1.301, 4.374, 20.713], [-1.252, 8.262, 20.753], [-8.145, 6.958, 21.036], [1.103, 6.982, 20.924], [-5.447, 3.052, 21.044], [-8.174, 9.749, 21.626], [-2.893, 1.921, 21.624], [-5.548, 5.841, 21.565], [-0.586, 0.604, 21.786], [-3.174, 4.529, 21.857], [-5.825, 8.509, 21.932], [-9.956, 3.474, 22.502], [-0.746, 3.413, 22.62], [-3.327, 7.321, 22.525], [-9.828, 6.11, 22.819], [-0.629, 6.081, 22.776], [-3.292, 10.018, 22.784], [-7.567, 4.756, 23.264], [1.615, 4.758, 23.384], [-0.953, 8.685, 23.346], [1.673, 7.566, 23.598], [-4.868, 3.624, 23.633], [-7.496, 7.56, 23.673], [-7.876, 10.105, 24.189], [-2.627, 2.264, 24.186], [-5.28, 6.134, 24.074], [0.128, 1.029, 24.446], [-2.574, 5.015, 24.53], [-5.063, 8.75, 24.516], [-9.19, 3.803, 25.101], [-0.046, 3.809, 25.167], [-2.577, 7.765, 25.09], [-9.456, 6.463, 25.353], [-0.273, 6.412, 25.296], [-6.87, 2.491, 25.263]]}}, {"contact_face": "(100)", "contact_strains_percent": [-4.7, -6.6], "area_angstrom2": 76.9, "formula": "Ge40Pd48Si45Ti24", "electron_barrier_eV": 0.73, "hole_barrier_eV": 0.31, "interface_energy_J_per_m2": -0.0, "depth_of_the_deepest_atom_whose_bonding_differs_from_the_bulks_angstrom": 4.2, "k_mesh": [4, 4, 1], "largest_force_eV_per_angstrom": 0.04, "relaxation_settled": true, "thickest_mixed_layer_angstrom": 2.9, "contact_atoms": 72, "contact_atoms_over_3.6_angstrom_from_the_semiconductors": 31, "structure_from_the_learned_potential": {"lattice_angstrom": [[3.921, 7.841, 0.0], [-7.841, 3.921, 0.0], [-1.621, 2.577, 36.932]], "species": ["Pd", "Pd", "Pd", "Pd", "Pd", "Pd", "Pd", "Pd", "Ti", "Ti", "Ti", "Ti", "Ti", "Ti", "Ti", "Ti", "Si", "Si", "Si", "Si", "Pd", "Pd", "Pd", "Pd", "Pd", "Pd", "Si", "Si", "Pd", "Ge", "Ge", "Ge", "Ge", "Ge", "Ge", "Si", "Si", "Si", "Si", "Si", "Ge", "Ge", "Ge", "Ge", "Ge", "Si", "Si", "Si", "Si", "Si", "Ge", "Ge", "Ge", "Ge", "Ge", "Si", "Si", "Si", "Si", "Si", "Ge", "Ge", "Ge", "Ge", "Ge", "Si", "Si", "Si", "Si", "Si", "Ge", "Ge", "Ge", "Ge", "Ge", "Si", "Si", "Si", "Si", "Si", "Ge", "Ge", "Ge", "Ge", "Ge", "Si", "Si", "Si", "Si", "Si", "Ge", "Ge", "Ge", "Ge", "Ge", "Si", "Si", "Si", "Si", "Si", "Pd", "Ge", "Ge", "Pd", "Pd", "Ge", "Ge", "Pd", "Pd", "Pd", "Si", "Pd", "Pd", "Pd", "Si", "Si", "Si", "Pd", "Pd", "Pd", "Pd", "Pd", "Pd", "Pd", "Pd", "Ti", "Ti", "Ti", "Ti", "Ti", "Ti", "Ti", "Ti", "Pd", "Pd", "Pd", "Pd", "Pd", "Pd", "Pd", "Pd", "Ti", "Ti", "Ti", "Ti", "Ti", "Ti", "Ti", "Ti", "Pd", "Pd", "Pd", "Pd", "Pd", "Pd", "Pd", "Pd"], "cartesian_positions_angstrom": [[1.085, 2.364, -16.377], [0.096, 4.988, -16.369], [-4.09, 7.1, -16.351], [2.81, 5.874, -16.15], [-2.226, 1.185, -16.139], [-1.093, 8.03, -16.297], [-5.8, 2.884, -16.112], [-3.088, 3.791, -16.088], [0.01, 0.241, -15.371], [-2.054, 5.928, -15.292], [0.851, 6.947, -14.91], [-4.968, 5.098, -14.812], [-0.824, 3.128, -14.774], [-3.15, 8.81, -14.672], [1.922, 3.991, -14.34], [-4.032, 2.039, -14.229], [-1.734, 1.067, -13.598], [-1.233, 7.62, -13.52], [-6.279, 3.209, -13.522], [-2.711, 4.187, -13.458], [2.974, 6.485, -13.386], [-0.584, 5.366, -13.016], [-3.386, 6.516, -12.942], [0.625, 1.466, -12.918], [-4.534, 3.999, -12.034], [0.679, 7.91, -12.003], [-4.676, 8.239, -12.014], [0.748, 3.759, -11.967], [-1.969, 9.238, -11.928], [3.062, 7.877, -11.251], [-3.801, 2.113, -10.581], [0.058, 5.945, -10.534], [-3.916, 5.844, -10.511], [0.115, 2.116, -10.316], [-4.038, 9.721, -10.211], [-1.932, 5.891, -9.143], [-1.878, 9.748, -9.127], [-1.941, 2.067, -9.045], [-5.779, 5.859, -8.996], [1.837, 5.829, -8.899], [-1.943, 7.812, -7.685], [-5.868, 3.868, -7.667], [1.947, 7.891, -7.648], [-1.964, 3.998, -7.636], [-5.891, 7.79, -7.55], [-0.008, 7.852, -6.253], [-3.926, 3.918, -6.25], [-3.888, 7.841, -6.244], [0.002, 0.0, -6.266], [-0.026, 3.917, -6.219], [-3.921, 1.96, -4.852], [-3.921, 5.881, -4.852], [-3.921, 9.802, -4.852], [0.0, 1.96, -4.852], [0.0, 5.881, -4.852], [1.96, 5.881, -3.465], [-1.96, 1.96, -3.465], [-1.96, 5.881, -3.465], [-1.96, 9.802, -3.465], [-5.881, 5.881, -3.465], [1.96, 7.841, -2.079], [-1.96, 3.921, -2.079], [-1.96, 7.841, -2.079], [-5.881, 3.921, -2.079], [1.96, 3.921, -2.079], [-3.921, 7.841, -0.693], [0.0, 0.0, -0.693], [0.0, 3.921, -0.693], [0.0, 7.841, -0.693], [-3.921, 3.921, -0.693], [-3.921, 9.802, 0.693], [0.0, 1.96, 0.693], [0.0, 5.881, 0.693], [-3.921, 1.96, 0.693], [-3.921, 5.881, 0.693], [-1.96, 5.881, 2.079], [-1.96, 9.802, 2.079], [-5.881, 5.881, 2.079], [1.96, 5.881, 2.079], [-1.96, 1.96, 2.079], [-1.96, 7.841, 3.465], [-5.881, 3.921, 3.465], [1.96, 3.921, 3.465], [1.96, 7.841, 3.465], [-1.96, 3.921, 3.465], [0.0, 3.921, 4.852], [0.0, 7.841, 4.852], [-3.921, 3.921, 4.852], [-3.921, 7.841, 4.852], [0.0, 0.0, 4.852], [0.043, 5.892, 6.187], [-3.984, 1.974, 6.281], [-3.978, 5.871, 6.237], [-3.898, 9.795, 6.206], [-0.045, 1.943, 6.264], [-5.956, 5.162, 7.542], [-1.951, 5.862, 7.45], [-2.026, 10.453, 7.601], [2.002, 5.81, 7.545], [-2.887, 1.961, 8.449], [-0.459, 1.986, 8.756], [-2.013, 4.104, 9.003], [2.732, 7.443, 9.132], [-3.693, 9.148, 9.407], [-4.356, 6.17, 9.209], [1.809, 4.061, 9.203], [-1.997, 7.378, 9.264], [-6.465, 4.063, 9.658], [-1.005, 9.609, 9.614], [-0.197, 4.254, 10.585], [-0.174, 6.768, 10.709], [1.356, 8.716, 10.695], [-3.581, 3.81, 10.879], [2.083, 5.85, 11.12], [0.026, 1.813, 11.188], [-3.308, 10.372, 11.492], [-4.362, 5.937, 11.576], [-3.591, 8.139, 12.277], [-2.003, 5.822, 12.126], [-6.032, 4.492, 12.375], [-0.929, 9.64, 12.474], [1.471, 3.398, 12.691], [-1.544, 2.908, 12.729], [3.031, 7.952, 12.883], [0.415, 7.065, 12.963], [-3.729, 3.873, 13.951], [2.507, 5.572, 13.919], [-1.8, 7.707, 14.137], [-4.493, 6.368, 14.277], [-0.529, 4.905, 13.987], [-2.674, 10.456, 14.206], [1.034, 9.141, 14.317], [0.352, 1.746, 14.347], [1.342, 3.927, 15.628], [-2.416, 5.803, 15.879], [3.196, 7.428, 15.842], [-0.97, 9.499, 16.023], [0.367, 6.751, 15.797], [-3.689, 8.552, 15.958], [-1.458, 3.152, 15.634], [-5.806, 4.397, 15.936], [2.206, 5.585, 17.553], [-1.692, 7.595, 17.613], [0.25, 1.833, 17.416], [-3.581, 3.713, 17.209], [-0.56, 4.723, 17.578], [-4.711, 6.526, 17.336], [1.351, 8.805, 17.272], [-2.796, 10.484, 17.725], [1.308, 3.514, 19.025], [-2.766, 5.551, 18.872], [3.146, 7.803, 18.854], [-0.584, 9.702, 18.872], [0.414, 6.905, 18.699], [-3.746, 8.363, 18.943], [-1.701, 2.801, 18.939], [-5.57, 4.648, 18.796]]}, "structure_relaxed_in_r2scan": {"lattice_angstrom": [[3.921, 7.841, 0.0], [-7.841, 3.921, 0.0], [-1.609, 2.584, 36.864]], "species": ["Pd", "Pd", "Pd", "Pd", "Pd", "Pd", "Pd", "Pd", "Ti", "Ti", "Ti", "Ti", "Ti", "Ti", "Ti", "Ti", "Si", "Si", "Si", "Si", "Pd", "Pd", "Pd", "Pd", "Pd", "Pd", "Si", "Si", "Pd", "Ge", "Ge", "Ge", "Ge", "Ge", "Ge", "Si", "Si", "Si", "Si", "Si", "Ge", "Ge", "Ge", "Ge", "Ge", "Si", "Si", "Si", "Si", "Si", "Ge", "Ge", "Ge", "Ge", "Ge", "Si", "Si", "Si", "Si", "Si", "Ge", "Ge", "Ge", "Ge", "Ge", "Si", "Si", "Si", "Si", "Si", "Ge", "Ge", "Ge", "Ge", "Ge", "Si", "Si", "Si", "Si", "Si", "Ge", "Ge", "Ge", "Ge", "Ge", "Si", "Si", "Si", "Si", "Si", "Ge", "Ge", "Ge", "Ge", "Ge", "Si", "Si", "Si", "Si", "Si", "Pd", "Ge", "Ge", "Pd", "Pd", "Ge", "Ge", "Pd", "Pd", "Pd", "Si", "Pd", "Pd", "Pd", "Si", "Si", "Si", "Pd", "Pd", "Pd", "Pd", "Pd", "Pd", "Pd", "Pd", "Ti", "Ti", "Ti", "Ti", "Ti", "Ti", "Ti", "Ti", "Pd", "Pd", "Pd", "Pd", "Pd", "Pd", "Pd", "Pd", "Ti", "Ti", "Ti", "Ti", "Ti", "Ti", "Ti", "Ti", "Pd", "Pd", "Pd", "Pd", "Pd", "Pd", "Pd", "Pd"], "cartesian_positions_angstrom": [[1.12, 2.399, -16.331], [0.093, 5.024, -16.343], [-4.06, 7.088, -16.304], [2.83, 5.954, -16.142], [-2.221, 1.193, -16.123], [-1.093, 8.038, -16.256], [-5.804, 2.901, -16.068], [-3.093, 3.806, -16.059], [0.04, 0.347, -15.37], [-2.037, 5.924, -15.257], [0.838, 6.969, -14.905], [-4.931, 5.084, -14.786], [-0.815, 3.14, -14.732], [-3.166, 8.806, -14.67], [1.911, 4.039, -14.365], [-4.032, 2.021, -14.236], [-1.726, 1.103, -13.572], [-1.274, 7.627, -13.474], [-6.27, 3.213, -13.519], [-2.69, 4.164, -13.44], [2.971, 6.548, -13.406], [-0.575, 5.398, -12.932], [-3.411, 6.486, -12.884], [0.629, 1.439, -12.844], [-4.522, 4.006, -12.049], [0.67, 7.878, -12.048], [-4.638, 8.301, -12.089], [0.768, 3.725, -12.049], [-2.071, 9.248, -11.936], [3.051, 7.867, -11.225], [-3.847, 2.088, -10.592], [0.036, 5.967, -10.508], [-3.904, 5.783, -10.475], [0.116, 2.159, -10.313], [-4.04, 9.712, -10.185], [-1.935, 5.88, -9.097], [-1.87, 9.751, -9.088], [-1.982, 2.055, -9.062], [-5.783, 5.864, -8.979], [1.822, 5.8, -8.894], [-1.953, 7.818, -7.664], [-5.87, 3.874, -7.654], [1.944, 7.878, -7.661], [-1.957, 3.964, -7.625], [-5.895, 7.78, -7.536], [-0.005, 7.849, -6.251], [-3.922, 3.917, -6.244], [-3.898, 7.841, -6.232], [-0.003, -0.001, -6.265], [-0.023, 3.912, -6.208], [-3.921, 1.96, -4.852], [-3.921, 5.881, -4.852], [-3.921, 9.802, -4.852], [0.0, 1.96, -4.852], [0.0, 5.881, -4.852], [1.96, 5.881, -3.465], [-1.96, 1.96, -3.465], [-1.96, 5.881, -3.465], [-1.96, 9.802, -3.465], [-5.881, 5.881, -3.465], [1.96, 7.841, -2.079], [-1.96, 3.921, -2.079], [-1.96, 7.841, -2.079], [-5.881, 3.921, -2.079], [1.96, 3.921, -2.079], [-3.921, 7.841, -0.693], [0.0, 0.0, -0.693], [0.0, 3.921, -0.693], [0.0, 7.841, -0.693], [-3.921, 3.921, -0.693], [-3.921, 9.802, 0.693], [0.0, 1.96, 0.693], [0.0, 5.881, 0.693], [-3.921, 1.96, 0.693], [-3.921, 5.881, 0.693], [-1.96, 5.881, 2.079], [-1.96, 9.802, 2.079], [-5.881, 5.881, 2.079], [1.96, 5.881, 2.079], [-1.96, 1.96, 2.079], [-1.96, 7.841, 3.465], [-5.881, 3.921, 3.465], [1.96, 3.921, 3.465], [1.96, 7.841, 3.465], [-1.96, 3.921, 3.465], [0.0, 3.921, 4.852], [0.0, 7.841, 4.852], [-3.921, 3.921, 4.852], [-3.921, 7.841, 4.852], [0.0, 0.0, 4.852], [0.052, 5.891, 6.177], [-3.998, 1.973, 6.295], [-3.962, 5.876, 6.239], [-3.913, 9.792, 6.214], [0.008, 1.951, 6.266], [-5.922, 5.167, 7.544], [-1.927, 5.864, 7.448], [-2.051, 10.417, 7.61], [1.979, 5.787, 7.571], [-2.908, 1.963, 8.461], [-0.466, 2.031, 8.747], [-2.053, 4.113, 8.995], [2.695, 7.475, 9.123], [-3.697, 9.117, 9.415], [-4.369, 6.11, 9.232], [1.791, 3.998, 9.237], [-2.006, 7.378, 9.248], [-6.526, 4.007, 9.584], [-1.02, 9.591, 9.646], [-0.23, 4.26, 10.603], [-0.208, 6.774, 10.716], [1.335, 8.719, 10.721], [-3.566, 3.768, 10.922], [2.047, 5.849, 11.098], [-0.026, 1.832, 11.192], [-3.369, 10.37, 11.48], [-4.32, 5.883, 11.615], [-3.543, 8.127, 12.214], [-1.997, 5.783, 12.18], [-6.067, 4.487, 12.308], [-0.932, 9.641, 12.483], [1.481, 3.393, 12.663], [-1.56, 2.885, 12.753], [3.028, 7.945, 12.886], [0.416, 7.061, 12.96], [-3.757, 3.893, 13.977], [2.522, 5.539, 13.853], [-1.796, 7.675, 14.115], [-4.485, 6.394, 14.246], [-0.485, 4.871, 13.991], [-2.683, 10.445, 14.163], [1.019, 9.14, 14.3], [0.395, 1.765, 14.32], [1.357, 4.013, 15.678], [-2.399, 5.804, 15.834], [3.187, 7.45, 15.819], [-0.948, 9.484, 15.976], [0.371, 6.742, 15.785], [-3.668, 8.602, 15.945], [-1.415, 3.138, 15.672], [-5.808, 4.354, 15.894], [2.243, 5.617, 17.535], [-1.677, 7.607, 17.586], [0.274, 1.808, 17.35], [-3.584, 3.729, 17.178], [-0.568, 4.77, 17.535], [-4.654, 6.521, 17.267], [1.327, 8.792, 17.269], [-2.762, 10.496, 17.726], [1.301, 3.533, 18.916], [-2.738, 5.55, 18.843], [3.174, 7.807, 18.819], [-0.591, 9.711, 18.829], [0.438, 6.89, 18.679], [-3.738, 8.37, 18.9], [-1.658, 2.818, 18.86], [-5.574, 4.682, 18.746]]}}, {"contact_face": "(310)", "contact_strains_percent": [6.7, -6.2], "area_angstrom2": 92.2, "formula": "Ge48Pd50Si52Ti30", "electron_barrier_eV": 0.56, "hole_barrier_eV": 0.48, "interface_energy_J_per_m2": 0.46, "rough_electron_barriers_at_the_semiconductors_upper_and_lower_faces_from_the_field_in_its_middle_eV": [0.63, 0.48], "depth_of_the_deepest_atom_whose_bonding_differs_from_the_bulks_angstrom": 4.2, "k_mesh": [4, 4, 1], "largest_force_eV_per_angstrom": 0.09, "relaxation_settled": true, "thickest_mixed_layer_angstrom": 2.7, "contact_atoms": 80, "contact_atoms_over_3.6_angstrom_from_the_semiconductors": 37, "structure_from_the_learned_potential": {"lattice_angstrom": [[3.921, 7.841, 0.0], [-7.841, 7.841, 0.0], [1.763, -6.744, 35.842]], "species": ["Ti", "Ti", "Ti", "Ti", "Pd", "Pd", "Pd", "Pd", "Pd", "Si", "Ti", "Ti", "Ti", "Ti", "Pd", "Pd", "Pd", "Pd", "Pd", "Pd", "Si", "Si", "Si", "Pd", "Pd", "Ti", "Ge", "Ge", "Ge", "Ge", "Ge", "Ge", "Si", "Si", "Si", "Si", "Si", "Si", "Ge", "Ge", "Ge", "Ge", "Ge", "Ge", "Si", "Si", "Si", "Si", "Si", "Si", "Ge", "Ge", "Ge", "Ge", "Ge", "Ge", "Si", "Si", "Si", "Si", "Si", "Si", "Ge", "Ge", "Ge", "Ge", "Ge", "Ge", "Si", "Si", "Si", "Si", "Si", "Si", "Ge", "Ge", "Ge", "Ge", "Ge", "Ge", "Si", "Si", "Si", "Si", "Si", "Si", "Ge", "Ge", "Ge", "Ge", "Ge", "Ge", "Si", "Si", "Si", "Si", "Si", "Si", "Ge", "Ge", "Ge", "Ge", "Ge", "Ge", "Si", "Si", "Si", "Si", "Si", "Si", "Ge", "Ge", "Ge", "Ge", "Ge", "Ge", "Pd", "Pd", "Ti", "Si", "Pd", "Si", "Si", "Ti", "Si", "Pd", "Si", "Si", "Pd", "Pd", "Ti", "Pd", "Ti", "Ti", "Pd", "Pd", "Pd", "Pd", "Pd", "Pd", "Ti", "Ti", "Ti", "Ti", "Pd", "Pd", "Pd", "Pd", "Pd", "Pd", "Ti", "Ti", "Ti", "Ti", "Pd", "Pd", "Pd", "Pd", "Pd", "Pd", "Ti", "Ti", "Ti", "Ti", "Pd", "Pd", "Pd", "Pd", "Pd", "Pd", "Ti", "Ti", "Ti", "Ti", "Pd", "Pd", "Pd", "Pd", "Pd", "Pd"], "cartesian_positions_angstrom": [[0.917, 10.546, -15.377], [-0.968, 6.576, -15.414], [-6.053, 10.778, -14.913], [-3.975, 14.925, -14.819], [-0.887, 4.123, -14.448], [-3.435, 7.52, -14.487], [1.344, 7.998, -14.435], [-1.5, 11.512, -14.422], [-4.41, 12.541, -13.835], [-5.749, 8.469, -13.602], [-1.306, 9.08, -13.697], [-3.487, 5.073, -13.389], [-0.451, 1.722, -13.164], [1.052, 5.412, -13.06], [-3.622, 9.947, -13.065], [-6.024, 6.149, -12.855], [0.978, 10.347, -12.861], [-1.388, 6.603, -12.794], [-6.099, 10.733, -12.219], [3.087, 7.22, -12.254], [-3.717, 7.67, -12.079], [0.661, 7.872, -11.994], [-3.56, 11.972, -11.696], [-0.832, 3.966, -11.723], [-1.173, 11.566, -11.698], [-6.083, 7.934, -10.841], [-3.943, 5.658, -10.565], [-3.836, 9.73, -10.482], [-0.122, 1.893, -10.48], [0.07, 5.866, -10.45], [0.093, 9.738, -10.464], [-3.979, 13.793, -10.247], [-5.887, 9.852, -9.101], [-1.96, 5.882, -9.128], [-1.893, 9.752, -9.094], [-5.824, 5.927, -9.013], [-1.963, 2.003, -8.978], [1.914, 5.906, -8.925], [-1.936, 11.732, -7.677], [-1.96, 7.814, -7.663], [-5.866, 7.887, -7.619], [-1.955, 3.976, -7.644], [-5.887, 11.76, -7.611], [1.939, 7.878, -7.585], [-0.006, 0.008, -6.241], [-0.015, 3.915, -6.238], [-0.025, 7.842, -6.233], [-3.913, 3.928, -6.253], [-3.896, 7.85, -6.249], [-3.895, 11.753, -6.259], [0.0, 1.96, -4.852], [0.0, 5.881, -4.852], [0.0, 9.802, -4.852], [-3.921, 5.881, -4.852], [-3.921, 9.802, -4.852], [-3.921, 13.722, -4.852], [-1.96, 13.722, -3.465], [-5.881, 9.802, -3.465], [1.96, 5.881, -3.465], [1.96, 9.802, -3.465], [-1.96, 5.881, -3.465], [-1.96, 9.802, -3.465], [-5.881, 7.841, -2.079], [1.96, 3.921, -2.079], [1.96, 7.841, -2.079], [-1.96, 3.921, -2.079], [-1.96, 7.841, -2.079], [-1.96, 11.762, -2.079], [-3.921, 3.921, -0.693], [-3.921, 7.841, -0.693], [-3.921, 11.762, -0.693], [0.0, 0.0, -0.693], [0.0, 3.921, -0.693], [0.0, 7.841, -0.693], [-3.921, 5.881, 0.693], [-3.921, 9.802, 0.693], [-3.921, 13.722, 0.693], [0.0, 1.96, 0.693], [0.0, 5.881, 0.693], [0.0, 9.802, 0.693], [1.96, 9.802, 2.079], [-1.96, 5.881, 2.079], [-1.96, 9.802, 2.079], [-5.881, 5.881, 2.079], [-5.881, 9.802, 2.079], [1.96, 5.881, 2.079], [-1.96, 3.921, 3.465], [-1.96, 7.841, 3.465], [-1.96, 11.762, 3.465], [-5.881, 7.841, 3.465], [1.96, 3.921, 3.465], [1.96, 7.841, 3.465], [0.0, 0.0, 4.852], [0.0, 3.921, 4.852], [0.0, 7.841, 4.852], [-3.921, 3.921, 4.852], [-3.921, 7.841, 4.852], [-3.921, 11.762, 4.852], [0.008, 1.95, 6.254], [0.078, 5.884, 6.189], [0.03, 9.807, 6.272], [-3.902, 5.882, 6.248], [-3.98, 9.793, 6.252], [-3.948, 13.728, 6.242], [-1.857, 5.816, 7.574], [-5.903, 5.961, 7.583], [1.95, 5.852, 7.717], [-5.924, 9.813, 7.709], [-1.987, 9.761, 7.586], [-1.92, 2.04, 7.712], [-1.848, 7.706, 8.993], [-1.99, 11.832, 8.842], [-5.878, 7.823, 9.096], [2.041, 7.908, 9.126], [1.837, 3.84, 9.284], [-1.592, 4.009, 9.11], [0.107, 11.299, 9.981], [0.372, 5.95, 9.635], [-2.206, 9.799, 10.409], [-3.898, 11.904, 10.405], [-3.878, 7.664, 10.498], [0.007, 8.557, 10.771], [-7.791, 8.086, 10.658], [-1.729, 2.277, 11.223], [-3.819, 5.371, 11.384], [-1.575, 6.556, 11.535], [-0.057, 4.591, 11.638], [-4.574, 9.795, 11.471], [0.934, 2.402, 11.565], [-3.747, 13.768, 11.863], [1.651, 6.981, 12.021], [-0.579, 10.588, 12.374], [-5.591, 7.476, 12.289], [-3.079, 11.352, 12.897], [-2.286, 4.242, 12.916], [-0.422, 8.125, 13.341], [-3.101, 8.814, 13.086], [1.926, 4.59, 13.324], [-1.229, 13.069, 13.461], [-0.264, 0.522, 13.271], [-0.533, 5.594, 14.135], [1.365, 9.662, 14.22], [-5.57, 9.882, 14.004], [-3.794, 13.836, 14.444], [-0.194, 3.02, 14.54], [1.642, 7.042, 14.808], [-1.423, 10.482, 14.882], [-2.942, 6.579, 14.555], [-5.738, 7.584, 14.99], [-4.051, 11.518, 15.339], [-3.362, 4.229, 15.474], [-1.139, 8.049, 15.699], [-0.343, 0.685, 15.971], [1.445, 4.599, 16.058], [-1.849, 12.965, 16.253], [-3.532, 8.962, 16.064], [-6.196, 9.961, 16.574], [-4.568, 14.02, 16.989], [0.533, 9.653, 16.86], [-1.448, 5.695, 16.847], [-1.96, 10.662, 17.399], [-3.901, 6.681, 17.115], [-1.058, 3.151, 17.283], [0.891, 7.092, 17.683], [-3.629, 4.287, 18.226], [-1.697, 8.205, 18.303], [-4.531, 11.516, 18.06], [-6.314, 7.564, 17.868], [2.741, 8.663, 18.519], [0.597, 4.726, 18.62], [-2.582, 13.05, 18.821], [-4.394, 9.027, 18.718], [0.315, 9.652, 19.524], [-1.764, 5.671, 19.472], [2.702, 6.208, 19.787], [1.068, 2.144, 19.457], [-1.512, 3.211, 19.967], [0.132, 7.234, 20.226], [-2.687, 10.584, 20.007], [-4.516, 6.576, 20.039]]}, "structure_relaxed_in_r2scan": {"lattice_angstrom": [[3.921, 7.841, 0.0], [-7.841, 7.841, 0.0], [1.771, -6.69, 35.832]], "species": ["Ti", "Ti", "Ti", "Ti", "Pd", "Pd", "Pd", "Pd", "Pd", "Si", "Ti", "Ti", "Ti", "Ti", "Pd", "Pd", "Pd", "Pd", "Pd", "Pd", "Si", "Si", "Si", "Pd", "Pd", "Ti", "Ge", "Ge", "Ge", "Ge", "Ge", "Ge", "Si", "Si", "Si", "Si", "Si", "Si", "Ge", "Ge", "Ge", "Ge", "Ge", "Ge", "Si", "Si", "Si", "Si", "Si", "Si", "Ge", "Ge", "Ge", "Ge", "Ge", "Ge", "Si", "Si", "Si", "Si", "Si", "Si", "Ge", "Ge", "Ge", "Ge", "Ge", "Ge", "Si", "Si", "Si", "Si", "Si", "Si", "Ge", "Ge", "Ge", "Ge", "Ge", "Ge", "Si", "Si", "Si", "Si", "Si", "Si", "Ge", "Ge", "Ge", "Ge", "Ge", "Ge", "Si", "Si", "Si", "Si", "Si", "Si", "Ge", "Ge", "Ge", "Ge", "Ge", "Ge", "Si", "Si", "Si", "Si", "Si", "Si", "Ge", "Ge", "Ge", "Ge", "Ge", "Ge", "Pd", "Pd", "Ti", "Si", "Pd", "Si", "Si", "Ti", "Si", "Pd", "Si", "Si", "Pd", "Pd", "Ti", "Pd", "Ti", "Ti", "Pd", "Pd", "Pd", "Pd", "Pd", "Pd", "Ti", "Ti", "Ti", "Ti", "Pd", "Pd", "Pd", "Pd", "Pd", "Pd", "Ti", "Ti", "Ti", "Ti", "Pd", "Pd", "Pd", "Pd", "Pd", "Pd", "Ti", "Ti", "Ti", "Ti", "Pd", "Pd", "Pd", "Pd", "Pd", "Pd", "Ti", "Ti", "Ti", "Ti", "Pd", "Pd", "Pd", "Pd", "Pd", "Pd"], "cartesian_positions_angstrom": [[0.87, 10.509, -15.354], [-0.983, 6.566, -15.4], [-6.069, 10.777, -14.937], [-3.948, 14.918, -14.839], [-0.902, 4.13, -14.424], [-3.511, 7.499, -14.436], [1.388, 7.952, -14.395], [-1.516, 11.495, -14.417], [-4.428, 12.562, -13.853], [-5.735, 8.531, -13.532], [-1.336, 9.039, -13.73], [-3.495, 5.032, -13.396], [-0.425, 1.725, -13.146], [1.044, 5.395, -13.058], [-3.586, 9.971, -13.036], [-6.004, 6.159, -12.946], [0.986, 10.326, -12.847], [-1.401, 6.583, -12.788], [-6.049, 10.81, -12.2], [3.079, 7.182, -12.243], [-3.694, 7.658, -12.044], [0.665, 7.878, -12.015], [-3.518, 12.044, -11.733], [-0.849, 3.965, -11.698], [-1.162, 11.546, -11.69], [-6.014, 7.918, -10.828], [-3.96, 5.666, -10.541], [-3.867, 9.743, -10.487], [-0.122, 1.855, -10.514], [0.056, 5.884, -10.452], [0.079, 9.701, -10.458], [-3.964, 13.8, -10.227], [-5.915, 9.841, -9.066], [-1.98, 5.894, -9.106], [-1.915, 9.756, -9.087], [-5.827, 5.918, -8.982], [-1.956, 1.99, -8.985], [1.905, 5.923, -8.929], [-1.945, 11.73, -7.667], [-1.97, 7.823, -7.649], [-5.867, 7.882, -7.601], [-1.95, 3.967, -7.644], [-5.893, 11.779, -7.613], [1.938, 7.884, -7.577], [-0.007, 0.008, -6.233], [-0.016, 3.913, -6.233], [-0.026, 7.842, -6.23], [-3.909, 3.925, -6.252], [-3.902, 7.851, -6.236], [-3.904, 11.753, -6.254], [0.0, 1.96, -4.852], [0.0, 5.881, -4.852], [0.0, 9.802, -4.852], [-3.921, 5.881, -4.852], [-3.921, 9.802, -4.852], [-3.921, 13.722, -4.852], [-1.96, 13.722, -3.465], [-5.881, 9.802, -3.465], [1.96, 5.881, -3.465], [1.96, 9.802, -3.465], [-1.96, 5.881, -3.465], [-1.96, 9.802, -3.465], [-5.881, 7.841, -2.079], [1.96, 3.921, -2.079], [1.96, 7.841, -2.079], [-1.96, 3.921, -2.079], [-1.96, 7.841, -2.079], [-1.96, 11.762, -2.079], [-3.921, 3.921, -0.693], [-3.921, 7.841, -0.693], [-3.921, 11.762, -0.693], [0.0, 0.0, -0.693], [0.0, 3.921, -0.693], [0.0, 7.841, -0.693], [-3.921, 5.881, 0.693], [-3.921, 9.802, 0.693], [-3.921, 13.722, 0.693], [0.0, 1.96, 0.693], [0.0, 5.881, 0.693], [0.0, 9.802, 0.693], [1.96, 9.802, 2.079], [-1.96, 5.881, 2.079], [-1.96, 9.802, 2.079], [-5.881, 5.881, 2.079], [-5.881, 9.802, 2.079], [1.96, 5.881, 2.079], [-1.96, 3.921, 3.465], [-1.96, 7.841, 3.465], [-1.96, 11.762, 3.465], [-5.881, 7.841, 3.465], [1.96, 3.921, 3.465], [1.96, 7.841, 3.465], [0.0, 0.0, 4.852], [0.0, 3.921, 4.852], [0.0, 7.841, 4.852], [-3.921, 3.921, 4.852], [-3.921, 7.841, 4.852], [-3.921, 11.762, 4.852], [0.001, 1.941, 6.254], [0.047, 5.888, 6.192], [0.026, 9.804, 6.271], [-3.916, 5.884, 6.255], [-3.972, 9.788, 6.25], [-3.93, 13.735, 6.218], [-1.88, 5.836, 7.583], [-5.922, 5.964, 7.603], [1.962, 5.873, 7.646], [-5.92, 9.791, 7.693], [-1.985, 9.768, 7.578], [-1.926, 2.017, 7.704], [-1.838, 7.742, 9.016], [-2.008, 11.829, 8.858], [-5.913, 7.835, 9.125], [2.031, 7.876, 9.162], [1.931, 3.914, 9.092], [-1.626, 4.002, 9.085], [0.088, 11.329, 10.002], [0.393, 5.831, 9.678], [-2.239, 9.841, 10.404], [-3.948, 11.881, 10.433], [-3.887, 7.676, 10.498], [0.009, 8.592, 10.782], [-7.805, 8.126, 10.686], [-1.671, 2.374, 11.222], [-3.855, 5.402, 11.371], [-1.567, 6.532, 11.507], [-0.056, 4.553, 11.686], [-4.574, 9.784, 11.539], [0.955, 2.36, 11.733], [-3.75, 13.769, 11.847], [1.662, 6.974, 11.938], [-0.59, 10.513, 12.375], [-5.602, 7.482, 12.337], [-3.052, 11.369, 12.915], [-2.359, 4.287, 12.941], [-0.351, 8.062, 13.319], [-3.0, 8.805, 13.067], [1.926, 4.565, 13.262], [-1.201, 13.037, 13.458], [-0.302, 0.46, 13.251], [-0.56, 5.593, 14.127], [1.366, 9.616, 14.209], [-5.486, 9.875, 14.046], [-3.772, 13.832, 14.438], [-0.202, 3.006, 14.519], [1.671, 7.004, 14.788], [-1.42, 10.534, 14.906], [-3.029, 6.594, 14.644], [-5.768, 7.576, 15.016], [-4.052, 11.548, 15.349], [-3.323, 4.196, 15.49], [-1.183, 8.095, 15.644], [-0.358, 0.682, 15.968], [1.448, 4.597, 16.018], [-1.829, 12.96, 16.289], [-3.576, 8.974, 16.128], [-6.25, 9.988, 16.595], [-4.578, 14.032, 16.968], [0.574, 9.65, 16.844], [-1.402, 5.686, 16.792], [-1.934, 10.639, 17.434], [-3.89, 6.662, 17.142], [-1.015, 3.176, 17.354], [0.875, 7.127, 17.626], [-3.564, 4.278, 18.2], [-1.69, 8.174, 18.257], [-4.505, 11.529, 18.06], [-6.304, 7.567, 17.877], [2.717, 8.664, 18.518], [0.634, 4.766, 18.594], [-2.592, 13.081, 18.846], [-4.407, 9.074, 18.752], [0.302, 9.661, 19.524], [-1.758, 5.666, 19.467], [2.74, 6.232, 19.781], [1.064, 2.153, 19.419], [-1.521, 3.202, 19.984], [0.161, 7.228, 20.134], [-2.716, 10.648, 20.05], [-4.521, 6.625, 20.031]]}}], "notes_on_the_results": {"notes": ["in all of its cells the two crystals have mixed, so the interface isn't abrupt: the barrier there is that of the mixed layer found, and not of the contact's own crystal and face, and the interface energy includes the heat of that reaction, as far as this thin cell and short search let it go", "the search could add or remove atoms at the chemical potentials given, as if from a reservoir, and the interface energy includes what that gained; had the two crystals been their only source, with pure elements left over, the same cells would give 0.68 J/m², or less if those elements reacted in turn"]}, "run_times": ["structure search with the learned potential PET-MAD, 3 runs (157 to 242 atoms): 899 to 1,406 s each on 16 vCPUs (AMD EPYC).", "r²SCAN relaxation in our DFT code (242 atoms): 474 s on 60 vCPUs (AMD EPYC).", "r²SCAN single point in our DFT code (242 atoms): 839 s on 60 vCPUs (AMD EPYC).", "r²SCAN relaxation in our DFT code, 2 runs (157 to 180 atoms): 233 to 439 s each on 16 vCPUs (AMD EPYC, Intel Xeon).", "r²SCAN single point in our DFT code (157 atoms): 370 s on 16 vCPUs (AMD EPYC).", "r²SCAN single point in our DFT code (180 atoms): 224 s on 60 vCPUs (AMD EPYC)."]}